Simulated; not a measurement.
{"formula": "Cr(SO4)2", "space_group": "R3", "property": "band gap", "method": {"name": "HSE06, without phonons or spin–orbit coupling", "program": "The DFT code, with its own PAW data", "known_error": "In our tests on 44 magnetic insulators of 3d metals, HSE06 missed the measured gap, mostly an edge of absorption, by 0.7 eV on average, and was usually too wide."}, "notes": ["HSE06 can hold up moments and open a false gap in a compound that is really a metal, as many with one d electron or a mixed valence are.", "The remaining notes are on the crystal's structure and ground state.", "r²SCAN+U can choose the wrong magnetic order, or give one to a crystal that really has none."], "caution": "The crystal's structure or ground state is in some doubt; see the notes after the results.", "structure": {"cell": {"a": 8.017, "c": 22.19}, "sites": [["Cr", "3a", 0, 0, 0], ["Cr", "3a", 0, 0, 0.2003], ["Cr", "3a", 0, 0, 0.507], ["S", "9b", -0.0006, 0.2886, 0.6052], ["S", "9b", 0.0331, 0.6629, 0.773], ["O", "9b", 0.0209, 0.8034, 0.0484], ["O", "9b", 0.0388, 0.2057, 0.9429], ["O", "9b", 0.0847, 0.2265, 0.2478], ["O", "9b", 0.0917, 0.2239, 0.5582], ["O", "9b", 0.1447, 0.4497, 0.3273], ["O", "9b", 0.1667, 0.7261, 0.4371], ["O", "9b", 0.1968, 0.7511, 0.8177], ["O", "9b", 0.2088, 0.7724, 0.126]], "relaxed_in": "r²SCAN+U (U = 1 eV on Cr)", "starting_structure": "a calculated one from the Materials Project"}, "values": {"band_gap_eV": 0.19, "gap_type": null, "least_direct_gap_eV": null, "sizes_of_the_largest_moments_within_atomic_spheres_μB": {"Cr": 2.58, "O": 0.2}}, "ground_state": {"method": "r²SCAN+U", "program": "dft", "energy_above_hull_meV_per_atom": 85, "band_gap_eV": 0.0, "magnetic_order": "ferromagnetic"}, "notes_on_the_results": {"notes": ["By itself the majority spin has a gap of 0.19 eV, and the minority spin one of 3.64.", "The band edges were sought over the whole zone, but the least direct gap wasn't.", "HSE06's state is the lowest that the DFT code found in a search among other orbitals, spin states and valences, in the ground state's cell and magnetic order.", "It lies 1.1 meV per atom below the state that HSE06 reaches without a search, which has no gap.", "So the result hangs on a very small difference in energy.", "Atoms of O whose moments are alike in size in r²SCAN+U, at about 0.08 μB, have from 0.03 to 0.20 μB in it.", "Its electrons have less symmetry than the structure, which wasn't relaxed in that state.", "A distortion would probably widen the gap.", "The search can miss a lower state, and doesn't try orders of the charges or orbitals that need a larger cell.", "The gap is from a k-mesh of 50 points, and changes by under 1% on one of 147.", "The remaining notes are on the crystal's structure and ground state.", "The Cr ions lie on a symmetry axis and, by a rough count from the net moment, may have their d level partly filled. Uniform strains that split it led to no clearly lower state, but no run started from a Jahn–Teller distortion that alternates from ion to ion. So r²SCAN+U could have missed a gap that needs such a distortion, or an order of the orbitals or charges.", "The crystal comes out as a metal with its U, which suits insulators: a U favours moments, and an order of charges or orbitals that would open a gap can be missed."]}, "run_times": {"this_property": ["HSE06 single point (33 atoms, 50 k-points, spin-polarised): 3.1 min on 16 vCPUs (Intel Xeon).", "HSE06 search for a lower state of the electrons (33 atoms, 50 k-points, spin-polarised): 49 min on 16 vCPUs (Intel Xeon).", "HSE06 single point with a search for the band edges (33 atoms, 50 k-points, spin-polarised): 4.1 min on 16 vCPUs (Intel Xeon).", "HSE06 single point with a search for the band edges, on a denser k-mesh (33 atoms, 147 k-points, spin-polarised): 17 min on 16 vCPUs (Intel Xeon).", "Together these used 20 vCPU-hours."]}}